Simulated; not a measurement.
{"formula": "Cd3ZnTe4", "space_group": "P-43m", "property": "self-trapping of a carrier as a small polaron", "of": {"carrier": "hole"}, "method": {"name": "r²SCAN+rVV10 supercell at one k-point, searched from several distortions in PBEsol, with the carrier's self-interaction avoided by taking its energy from an orbital of the distorted, neutral cell and its forces from a run with a twentieth of it", "program": "VASP 6.6.1, with our DFT code for the permittivities", "known_error": "In 34 cases in oxides and halides, of which only three were free holes, it agreed with measurement on whether a carrier traps itself."}, "notes": ["The values leave out spin–orbit coupling.", "The remaining notes are on the crystal's structure and ground state.", "The gap in r²SCAN+rVV10 is typically 20 to 30% too narrow, by our tests.", "With spin–orbit coupling a gap in r²SCAN+rVV10 is usually too narrow, so it needn't be nearer the real one than the gap without."], "caution": "Some of these results are doubtful; see the notes after them.", "structure": {"cell": {"a": 6.406}, "sites": [["Cd", "3c", 0, 0.5, 0.5], ["Zn", "1a", 0, 0, 0], ["Te", "4e", 0.2393, 0.2393, 0.2393]], "relaxed_in": "r²SCAN+rVV10", "starting_structure": "an ordered model of a disordered alloy, made by putting other elements into a structure from the Materials Project or the Crystallography Open Database and relaxing it with the learned potential PET-OMat"}, "values": {"trapping_energy_eV": 0.0}, "ground_state": {"method": "r²SCAN+rVV10", "program": "our DFT code", "energy_above_hull_meV_per_atom": 8, "magnetic_order": "none"}, "notes_on_the_results": {"notes": ["The supercell has 48 atoms, and its images lie 11.1 Å apart. In that cell, at one mean-value k-point, away from Γ, VASP relaxed three starting distortions with PBEsol, in which none bound the hole, and then the likeliest of them with r²SCAN+rVV10. In r²SCAN+rVV10, at that k-point, the undistorted cell's highest filled orbital is 81% on Te and 15% on Cd, counting only what lies within spheres about the atoms.", "No self-trapped hole was found. From the likeliest starting structure it spread too far to count as localised in both functionals, even when the forces that it exerts on the atoms were artificially increased. So the trapping energy is given as 0. A large polaron, wider than the cell, isn't ruled out.", "A starting distortion around a single atom was calculated for Te, and for no other element. The valence-band top is mixed with Cd's 4d levels, which r²SCAN+rVV10 puts too high. That favours a free hole, so a hole that would trap itself may have been missed."]}, "run_times": {"this_property": ["Our DFT code, r²SCAN single point, 2 runs (8 atoms): 6 s (32 k-points) and 8 s (128 k-points) on 4 vCPUs (AMD EPYC).", "Our DFT code, r²SCAN single point with band energies, 2 runs (8 atoms, 32 k-points): 8 s (bands at 19 k-points) and 8 s (bands at 8 k-points) on 4 vCPUs (AMD EPYC).", "Our DFT code, r²SCAN DFPT Γ-point phonons, permittivity and Born charges with their ground state (8 atoms, 5×5×5 k-mesh, 7×7×7 k-mesh for the density and further k-points of its own for the field's response): 77 s on 16 vCPUs (AMD EPYC)."]}}